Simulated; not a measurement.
{"formula": "HgZn2Se3", "space_group": "Cc", "property": "point defect", "of": {"defect": "Hg on Zn's site", "site": ["Zn", "4a", 0.0034, 0.2545, 0.5056]}, "method": {"name": "HSE06 supercell at one k-point, with the atoms held where r²SCAN+rVV10 left them after a search in PBEsol, and corrected for its size", "program": "VASP 6.6.1, with our DFT code for the band gap and the permittivities, and pydefect 0.10.1 for the correction", "known_error": "This sort of defect wasn't checked systematically, but donors' levels deeper than 0.1 eV were 0.3 eV from measured ones on average, and anion vacancies' 0.5 eV."}, "notes": ["Charges from +2 to −2 were calculated, in a supercell of 48 atoms whose images lie 10.8 Å apart. There, at one mean-value k-point, away from Γ, VASP relaxed 16 defect structures with PBEsol, and then, with r²SCAN+rVV10, the best at each charge that the defect held. A relaxation stops, often at its first step in the second functional, once it is predicted to gain under 4 meV more in the first or 8 meV in the second, and that gain is counted. One that runs out of steps may have up to 50 meV left. The size correction (after Kumagai and Oba) uses a static permittivity of 12.6 to 13.4 by axis. Of two sites it is on the one that is lowest at a charge of 0, by 0.03 eV in PBEsol. Its other charges were started only there, and on another site its levels may differ.", "An electron that might trap itself beside it wasn't sought. Only the nearest neighbours are listed, so longer bonds may be left out.", "The remaining notes are on the crystal's structure and ground state.", "Without spin–orbit coupling, a narrow gap in r²SCAN+rVV10 of a compound of Sb, Te, Hg or Tl can be too wide as well as too narrow.", "With spin–orbit coupling a gap in r²SCAN+rVV10 is usually too narrow, so it needn't be nearer the real one than the gap without."], "values": {"host_band_gap_eV": 1.44, "stable_charges": [0], "transition_levels": []}, "structure": {"cell": {"a": 7.094, "b": 12.335, "c": 7.073, "beta": 109.09}, "sites": [["Hg", "4a", 0, 0.0873, 0], ["Zn", "4a", 0.0025, 0.417, 0.0037], ["Zn", "4a", 0.0034, 0.2545, 0.5056], ["Se", "4a", 0.1055, 0.4184, 0.3698], ["Se", "4a", 0.1379, 0.2629, 0.8726], ["Se", "4a", 0.1405, 0.0947, 0.3961]], "relaxed_in": "r²SCAN+rVV10", "starting_structure": "a calculated one from the Alexandria database"}, "ground_state": {"method": "r²SCAN+rVV10", "program": "our DFT code", "energy_above_hull_meV_per_atom": 15, "magnetic_order": "none"}, "notes_on_the_results": {"notes": ["VASP then ran HSE06 on one of the defect's structures and on the perfect cell, with the atoms held. Those are the states that were stable in r²SCAN or might become so, and the hybrid hasn't tested any other charge. The valence-band top is the perfect cell's highest level, moved by r²SCAN's step from its k-point to the true top, and the gap of 1.4 eV is HSE06's by our DFT code. These values leave out spin–orbit coupling, which narrows the ground state's gap by 0.11 eV.", "The defect is neutral at every Fermi level, with no level found in the gap. No positive state was found to be stable in the gap. No negative state was found to be stable in the gap.", "Counting from the valence-band top, the study from r²SCAN+rVV10's energies, in the same gap, has no level in the gap.", "At a charge of 0, it has 4 Se at 2.60 to 2.65 Å, where Zn had 4 Se at 2.43 to 2.46 Å."]}, "run_times": {"this_property": ["Our DFT code, r²SCAN single point, 2 runs (12 atoms): 14 s (36 k-points) and 34 s (135 k-points) on 4 vCPUs (AMD EPYC).", "Our DFT code, r²SCAN single point with band energies (12 atoms, 100 k-points, bands at 150 k-points): 22 s on 16 vCPUs (AMD EPYC).", "Our DFT code, r²SCAN single point with band energies, 2 runs (12 atoms): 22 s (4×4×4 k-mesh, bands at 4 k-points) and 26 s (100 k-points, bands at 5 k-points) on 4 vCPUs (AMD EPYC).", "Our DFT code, HSE06 single point (12 atoms, 4×4×4 k-mesh): 2.6 min on 16 vCPUs (AMD EPYC).", "Our DFT code, r²SCAN DFPT Γ-point phonons, permittivity and Born charges with their ground state (12 atoms, 100 k-points, further k-points of its own for the field's response): 3.1 min on 16 vCPUs (AMD EPYC).", "pydefect, finite-size charge corrections, 13 runs: 2 to 3 s each on 4 vCPUs, summing to 31 s.", "Its runs, timed or not, include those on the perfect crystal, and the semilocal search for the defect's structures."]}}